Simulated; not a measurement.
{"step": "Mo(N(CH3)2)4* → Mo(CH3NCH2)(N(CH3)2)3* + H*", "face": "Mo₅Si₃(110)", "about": "Part of a network of reactions for the thermal atomic layer deposition of Mo5Si3 on itself. The slab was cut from the crystal at rev-vdW-DF2's lattice (a = 9.661, c = 4.905 Å), and is 6.8 Å thick, with its lowest 39% of atoms held and Si outermost. In rev-vdW-DF2 it had the lowest surface energy of 18 endings of 3 low-index faces that aren't polar, each in its smallest cell, at chemical potentials midway between those of the film's equilibria with its two neighbouring solids. In rev-vdW-DF2's tests of this slab with Cl, CO and an adatom, a finer k-mesh than the energies' moved an energy of adsorption by up to 0.01 eV (0.7%), a wider cell (where the site was the same) by 0.010 eV (0.5%), and more held layers by 0.11 eV (5.8%), where the percentages are of those energies' mean size.", "method": "Plane-wave PAW DFT in our DFT code. rev-vdW-DF2 made the structures and vibrations, from starts that learned potentials proposed, and r²SCAN+rVV10, optB88-vdW and RPBE are single points on those structures. optB88-vdW is close kin to rev-vdW-DF2, so their agreement shows little, and RPBE has no dispersion, so it binds large fragments too weakly. A star marks what is adsorbed. Each fragment is alone in its cell on a clean face, where a film that grows is crowded and rough. Energies are electronic, with no zero-point energy unless they say so. The slab is Mo50Si40, with its lowest 35 atoms held, in a cell of 1.68 nm² by 25 Å, with a dipole correction. Its k-mesh is 2×2 shifted for structures and 3×3 shifted for energies, which are extrapolated from a Gaussian smearing of 0.2 eV. Each energy had a search for lower electronic states. rev-vdW-DF2's also tested for a magnet, and the other methods have spin only where it found one. Wavenumbers are with the slab held still, so by the reduced mass the stretch of a bond to one of its atoms is too low, by up to about half where that atom is much the lighter. Reactants and products are each at their lowest found, and apart, from runs that aren't among those timed here. For a metal complex that any cycle doses, a whole silane, H2, O2, O3 and N2O, that is only among the forms in which it lands from the gas. Free molecules and solids were relaxed in rev-vdW-DF2 too, in cells and meshes of their own, and each method has one cutoff for them and the slab. Atoms count as bonded within 1.22 times the sum of their covalent radii plus 0.1 Å, and hollows of different stacking aren't told apart.", "search": "The learned potential PET-MAD began 18 scans and 40 guesses with the bonds half made, and refined the lowest, which it also tried at 24 other places. Another learned potential climbed from 32 copies of the lowest tops. DFT tried 4 of the lowest paths, and a lower one may exist. Moves between sites and conformers are taken to be faster than the step. One calculator jumped between all these structures, which is the likely cause of any warning on its trajectory's energy.", "known_errors": ["Against 15 barriers of small molecules on Ru, Rh, Ir and NiAl, derived from measurements (three are those of functionals that match molecular beams, one of them RPBE), the mean absolute error was 0.41 eV (46% of the mean size) in rev-vdW-DF2, 0.50 (55%) in r²SCAN+rVV10, 0.35 (39%) in optB88-vdW and 0.16 (18%) in RPBE. On average rev-vdW-DF2 put the 7 from the gas 0.56 eV (77%) too low, the 5 splittings on the surface 0.29 eV (31%) too low and the 3 recombinations 0.28 eV (22%) too high. In rev-vdW-DF2, 29 differences between them of over 0.2 eV (0.87 on average) were 58% off, and 86% had the right sign. So rev-vdW-DF2 missed our pass mark (0.2 eV and 25%, with differences under 50% off and 85% right in sign). RPBE met it. Trends between faces are barely tested. No measured case had a halogen, a precursor or a large ligand, or was on Mo or a silicide.", "In all 26 whole reactions that were checked against tabulated enthalpies (of metal halides, carbonyls and RuO₄), all four methods put the way from the gaseous precursor to the film too far uphill, by a mean 1.6 to 1.9 eV a molecule (47% to 57% of the mean size). Their spread doesn't show this error, and how it's shared among the steps is unknown.", "A random 162 steps were searched again on PET-MAD alone, about three times as hard and from another seed. In rev-vdW-DF2 its top was over 0.1 eV lower (about 14% of a typical barrier) in 24, and that much higher in 11. Only 10 of the lower ones were converged saddles that lead to the products, and those were at most 0.5 eV lower.", "As a test of the program alone, VASP made r²SCAN+rVV10 single points on the same structures for 1099 steps of smaller fragments without spin. Its barriers differed from our DFT code's by a mean 0.004 eV (0.6% of their mean size), and by at most 0.03."], "outcome": "The top is a saddle that was converged on DFT's forces, with a negative curvature along its mode. DFT relaxations from its two sides gave the structures before and after it. Those could stop at 0.05 eV/Å, so either may be a shelf and no true minimum.", "top_above_the_reactants_eV": {"rev-vdW-DF2": 0.99, "r²SCAN+rVV10": 1.07, "optB88-vdW": 1.05, "RPBE": 1.17, "range": "0.18 eV, 17% of their mean size (0.08 eV without RPBE)"}, "top_above_the_free_molecule_eV": {"rev-vdW-DF2": -1.49, "r²SCAN+rVV10": -1.65, "optB88-vdW": -1.54, "RPBE": 1.19, "range": "2.84 eV, 194% of their mean size (0.16 eV without RPBE)", "signs": "differ, but only by RPBE's"}, "reaction_energy_eV": {"rev-vdW-DF2": -0.48, "r²SCAN+rVV10": -0.49, "optB88-vdW": -0.29, "RPBE": 0.35, "range": "0.84 eV, 209% of their mean size (0.20 eV without RPBE)", "signs": "differ, but only by RPBE's"}, "rates": {"about": "By transition-state theory, at kT/h over the highest in free energy of the top and the two sides, with no tunnelling, diffusion or count of equivalent paths. Where two fragments meet, a constant is per site, and is to be multiplied by both coverages. The adsorbate's atoms vibrate harmonically on a rigid slab, with imaginary modes and those under 50 cm⁻¹ raised to that, which understates the entropy of what is loosely bound.", "°C": [200, 300, 400], "forward": {"rev-vdW-DF2_zero_point_change_to_the_top_eV": -0.18, "rev-vdW-DF2_prefactor_over_the_top_at_300_°C_per_s": "6.5e+12", "log10_rate_constant_per_s": {"rev-vdW-DF2": [4.1, 5.7, 6.8], "r²SCAN+rVV10": [3.3, 5.0, 6.2], "optB88-vdW": [3.5, 5.2, 6.4], "RPBE": [2.2, 4.1, 5.5], "range": [1.9, 1.6, 1.3], "range_without_RPBE": [0.8, 0.7, 0.6]}}, "backward": {"rev-vdW-DF2_zero_point_change_to_the_top_eV": -0.03, "rev-vdW-DF2_prefactor_over_the_top_at_300_°C_per_s": "7.7e+14", "log10_rate_constant_per_s": {"rev-vdW-DF2": [-0.7, 2.1, 4.1], "r²SCAN+rVV10": [-1.7, 1.3, 3.5], "optB88-vdW": [0.8, 3.4, 5.2], "RPBE": [6.3, 7.9, 9.0], "range": [8.0, 6.6, 5.5], "range_without_RPBE": [2.5, 2.1, 1.7]}}, "from_the_gas": {"about": "Of an ideal gas that is trapped at every collision, and then either leaves or takes this step, on 15 sites a nm².", "collisions_per_site_and_s_at_10_Pa": [4900.0, 4400.0, 4100.0], "log10_chance_per_collision": {"rev-vdW-DF2": [0.0, 0.0, 0.0], "r²SCAN+rVV10": [0.0, 0.0, 0.0], "optB88-vdW": [0.0, 0.0, 0.0], "RPBE": [-20.8, -18.6, -17.0], "range": [20.8, 18.6, 17.0], "range_without_RPBE": [0.0, 0.0, 0.0]}}}, "in_rev-vdW-DF2": {"apart": {"Mo(N(CH3)2)4*": "Mo to 1 Si; N to 1 Si (×2)", "Mo(CH3NCH2)(N(CH3)2)3*": "Mo to 1 Mo and 2 Si; C to 2 Mo; H to 1 Mo (×2); N to 1 Si; N to 1 Mo; C to 1 Mo", "H*": "H to 2 Mo"}, "along_the_path": {"before": {"eV_against_the_top_on_the_structures_mesh": -0.99, "parting_C7–H8_Å": 1.1, "bonded": "Mo to 1 Si; N to 1 Si (×2)"}, "top": {"eV_against_the_top_on_the_structures_mesh": 0.0, "parting_C7–H8_Å": 1.61, "bonded": "Mo to 2 Si; H to 2 Mo; N to 1 Si (×2)"}, "after": {"eV_against_the_top_on_the_structures_mesh": -0.62, "parting_C7–H8_Å": 3.06, "bonded": "Mo to 1 Si; H to 2 Mo; N to 1 Si (×2)"}}, "at_the_top": {"bonds_to_the_slab_Å": {"Mo1–Si(s)": [2.32, 2.94], "H8–Mo(s)": [2.0, 2.14], "N15–Si(s)": [1.92], "N24–Si(s)": [1.89]}, "own_bonds_Å": {"Mo1–N6": 2.02, "C2–N6": 1.46, "N6–C7": 1.35, "Mo1–N15": 2.4, "C11–N15": 1.48, "N15–C16": 1.49, "Mo1–N24": 2.29, "C20–N24": 1.48, "N24–C25": 1.48, "Mo1–N33": 1.95, "C29–N33": 1.46, "N33–C34": 1.45}, "bader_charge_e": -1.06, "bader_charges_e": {"Mo1": 1.13, "C2": 0.33, "N6": -1.14, "C7": 0.41, "C11": 0.29, "N15": -1.29, "C16": 0.29, "C20": 0.3, "N24": -1.33, "C25": 0.29, "C29": 0.3, "N33": -1.04, "C34": 0.34}, "work_function_eV": {"clean": 4.94, "with_it": 3.28}, "d_band_centre_of_the_bonded_atoms_when_clean_eV": -0.32, "largest_move_of_a_slab_atom_Å": 0.19, "wavenumbers_cm-1": "957i 40 53 67 76 88 103 115 121 127 138 174 180 188 202 210 226 232 236 240 249 253 264 265 278 290 308 320 327 331 332 353 360 439 460 476 484 523 540 604 806 874 883 919 938 1000 1001 1020 1032 1041 1064 1067 1073 1079 1090 1095 1105 1122 1127 1127 1142 1192 1194 1215 1222 1301 1376 1377 1377 1383 1399 1400 1401 1409 1414 1415 1420 1424 1425 1429 1433 1435 1437 1438 1440 1450 1450 1453 2870 2878 2891 2895 2901 2904 2910 2917 2921 2921 2956 2959 2960 2963 2968 2992 3007 3014 3016 3022 3027 3028 3030", "structure_Å": "Mo1 0.00 0.00 2.17; C2 -0.76 2.22 4.10; H3 0.11 1.75 4.60; H4 -1.66 2.01 4.71; H5 -0.59 3.31 4.09; N6 -0.94 1.70 2.75; C7 -1.63 2.49 1.89; H8 -0.85 3.13 0.63; H9 -2.33 1.99 1.21; H10 -1.99 3.46 2.27; C11 -3.19 -0.48 2.62; H12 -4.11 -1.09 2.59; H13 -3.40 0.46 2.10; H14 -2.93 -0.27 3.67; N15 -2.07 -1.20 1.97; C16 -1.96 -2.53 2.63; H17 -1.18 -3.13 2.15; H18 -2.92 -3.07 2.55; H19 -1.72 -2.40 3.70; C20 3.11 0.48 2.76; H21 3.23 -0.55 2.40; H22 4.06 1.01 2.56; H23 2.93 0.48 3.85; N24 1.99 1.15 2.07; C25 1.98 2.57 2.47; H26 2.93 3.05 2.19; H27 1.87 2.64 3.57; H28 1.16 3.11 1.98; C29 1.33 -2.65 2.85; H30 1.17 -2.79 1.77; H31 0.86 -3.49 3.39; H32 2.42 -2.69 3.04; N33 0.79 -1.37 3.31; C34 0.95 -1.21 4.74; H35 0.37 -1.97 5.28; H36 2.01 -1.33 5.03; H37 0.61 -0.22 5.07; Si(s) 1.98 0.90 0.19; Si(s) -0.06 -0.44 -0.11; Mo(s) -0.10 2.14 -0.93; Mo(s) -1.37 4.43 -0.98; Si(s) -2.31 -1.49 0.10"}}, "notes": ["Whatever has over nine atoms other than H is in a wider cell than the rest. Each energy is taken against its own cell's clean slab."], "run_times": ["a search for a fragment's poses with the learned potential PET-MAD (127 atoms): 1,996 s on 16 vCPUs (Intel Xeon).", "a search for a step's saddles with the learned potential PET-MAD (127 atoms): 2,931 s on 16 vCPUs (Intel Xeon).", "rev-vdW-DF2 search for a saddle and its ends in our DFT code, with the learned potential PET-MAD choosing the steps, 2 runs (127 atoms): 696 to 3,379 s each on 16 vCPUs (AMD EPYC, Intel Xeon).", "rev-vdW-DF2 relaxation of a slab in our DFT code (90 atoms): 49 s on 16 vCPUs (AMD EPYC).", "rev-vdW-DF2 single point on a slab in our DFT code, with a search for lower electronic states, 3 runs (90 to 127 atoms): 79 to 1,167 s each on 16 vCPUs (AMD EPYC, Intel Xeon).", "r²SCAN+rVV10 single point on a slab in our DFT code, with a search for lower electronic states, 2 runs (90 to 127 atoms): 182 to 387 s each on 16 vCPUs (AMD EPYC).", "optB88-vdW single point on a slab in our DFT code, with a search for lower electronic states, 2 runs (90 to 127 atoms): 69 to 248 s each on 16 vCPUs (AMD EPYC, Intel Xeon).", "RPBE single point on a slab in our DFT code, with a search for lower electronic states, 2 runs (90 to 127 atoms): 84 to 86 s each on 16 vCPUs (AMD EPYC).", "searches for saddles and their ends with a learned potential, and not DFT (127 atoms): 25 s on one shared H100.", "rev-vdW-DF2 force constants of an adsorbate by finite differences in our DFT code, 7 runs (127 atoms): 686 to 1,659 s each on 16 vCPUs (AMD EPYC, Intel Xeon)."]}